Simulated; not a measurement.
{"formula": "Ba6InGa2", "space_group": "Immm", "property": "magnetic ground state among collinear orders", "method": {"name": "r²SCAN", "program": "dft", "known_error": "On metals with no moment on V to Ni or in an f shell in our tests, it told rightly whether a magnet has a net moment or is an antiferromagnet in 4 of 7, gave moments to 7 of 18 that have no magnetic order, and made weak magnets' moments several times too large. Its competing phases and elements may have used any of our builds. Put on one zero, their energies agreed within 0.13 meV per atom in nine of ten, but about one magnetic run in fifty ended in another state."}, "notes": ["The moments are spins alone, and a site's is that within a sphere whose radius is about 0.4 of its atom's shortest bond.", "A label such as Ba1 counts that element's sites, in the structure's order.", "The polarisation is averaged over about 0.1 eV."], "caution": "Some of these results are doubtful; see the notes after them.", "values": {"magnetic_order": "ferrimagnetic", "kind_of_order_is_decided_in_this_method": true, "net_moment_μB_per_formula_unit": 0.98, "magnetisation_T": 0.029, "site_moments_μB": {"Ba1": [0.1, -0.01], "Ba2": [0.05, 0.01], "Ba3": [0.08, -0.05], "In1": [0.1, -0.1], "In2": [0.22, -0.22], "Ga1": [0.12, -0.27]}, "spin_polarisation_at_fermi_level_percent": 23, "list_of_orders": [{"order": "parallel spins on In2 with Ga1 opposed (0.1 μB on Ga)", "energy_meV_per_magnetic_atom": 0}, {"order": "spins opposed in all of the Ga1–In2 pairs at 5.99 Å and all at 7.20 Å (0.1 μB on Ga)", "energy_meV_per_magnetic_atom": 22}, {"order": "spins opposed in all of the Ga1–Ga1 pairs at 3.98 Å, half of the Ga1–In2 pairs at 5.99 Å and none at 7.20 Å", "energy_meV_per_magnetic_atom": 53}]}, "structure": {"cell": {"a": 11.258, "b": 11.768, "c": 12.134}, "sites": [["Ba", "8l", 0, 0.1867, 0.247], ["Ba", "8m", 0.3194, 0, 0.336], ["Ba", "8n", 0.2719, 0.1782, 0], ["In", "2a", 0, 0, 0], ["In", "2c", 0.5, 0.5, 0], ["Ga", "4g", 0, 0.3313, 0], ["Ga", "4j", 0.5, 0, 0.1015]], "relaxed_in": "r²SCAN", "starting_structure": "a calculated one from the Alexandria database"}, "ground_state": {"method": "r²SCAN", "program": "dft", "energy_above_hull_meV_per_atom": 38}, "notes_on_the_results": {"notes": ["By their coarse meshes of k-points, the list's energies can be several meV off.", "Spins are opposed in half of the Ga1–In2 pairs at 5.97 Å and in none at 7.21 Å. DFT often gives a metal weak moments that the real one lacks, so this one's may not be real.", "This is the lowest state found from five collinear starts. The list's distances and energies, per magnetic atom, are from rougher runs with fewer k-points, on the structure relaxed from parallel spins. The order that ends lowest has half of Ga1–In2 at 5.99 Å and none at 7.20 Å opposed. With the two compared states relaxed and with the full k-points, this state lies 23 meV per magnetic atom below the state whose large In spins are parallel. The list leaves out further states, from +134 up. The atoms that count as magnetic here are half of the In and 1/4 of the Ga.", "In its magnetic order, a distortion shifts atoms by up to 0.03 Å, which is averaged out in the structure that is given."]}}